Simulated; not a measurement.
{"formula": "Na3Mn4F12", "space_group": "Im-3", "property": "Bader charges", "method": {"name": "r²SCAN+U (U = 1.7 eV on Mn), with Bader's analysis of the density", "program": "our DFT code", "known_error": "In our tests on over 100 crystals, our DFT code's and VASP's mean charges of an element differed by 0.01 e in the median, and by about 0.3 e at most, in perchlorates, where our DFT code's match a calculation with all the electrons."}, "notes": ["A Bader charge is not an oxidation state: in a salt it's usually smaller, and in an alloy it also counts how the atoms share the space.", "Our own script averages the atoms' charges, and gives any maximum of the density on a bond between two like atoms of a non-metal or metalloid to those atoms.", "Electrons between the atoms, as in an electride, count as an atom's unless the density has a maximum there.", "The remaining notes are on the crystal's structure and ground state.", "r²SCAN+U can choose the wrong magnetic order, or give one to a crystal that really has none."], "caution": "The crystal's structure or ground state is in some doubt; see the notes after the results.", "values": {"mean_charges_e": {"Na": 0.91, "Mn": 1.77, "F": -0.82}, "mean_basin_volumes_Å3": {"Na": 8.6, "Mn": 9.2, "F": 15.1}}, "structure": {"cell": {"a": 7.953}, "sites": [["Na", "6b", 0, 0.5, 0.5], ["Mn", "8c", 0.25, 0.25, 0.25], ["F", "24g", 0, 0.2078, 0.303]], "relaxed_in": "r²SCAN+U (U = 1.7 eV on Mn)", "starting_structure": "a calculated one from the Alexandria database"}, "ground_state": {"method": "r²SCAN+U", "program": "our DFT code", "energy_above_hull_meV_per_atom": 15, "magnetic_order": "ferromagnetic"}, "notes_on_the_results": {"notes": ["The basins leave out 3% of the cell, where the density is under 0.001 electrons per bohr³.", "The remaining notes are on the crystal's structure and ground state.", "The crystal comes out as a metal with its U, which suits insulators: a U favours moments, and an order of charges or orbitals that would open a gap can be missed."]}, "run_times": {"this_property": ["Our DFT code, r²SCAN+U single point with Bader charges (19 atoms, 8×8×8 k-mesh, spin-polarised): 19 s on 16 vCPUs (AMD EPYC)."]}}